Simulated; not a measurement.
{"formula": "MoF5", "space_group": "Pbcm", "property": "refractive index and optical absorption", "method": {"name": "r²SCAN+U+rVV10 by independent particles, moved to HSE06's gap, without excitons, local fields, phonons or spin–orbit coupling", "program": "dft", "known_error": "We have no test on magnets, and in our tests on 54 other crystals with direct gaps over 1.2 eV, it missed the refractive index measured below the gap by 3% on average."}, "notes": ["In a magnet one shift for all transitions is crude, and those within an ion's own shell, which colour many such crystals, are missing. Local fields would lower the index and the absorption most for light polarised perpendicular to its chains.", "The onsets share the error of HSE06's gap. In our one test on a magnet of a 4d or 5d metal HSE06's gap was about 2 eV wider than the measured one, and in 44 magnetic insulators of 3d metals it missed by 0.7 eV on average.", "Coordinates of k are in the reciprocal axes of the conventional cell.", "The remaining notes are on the crystal's structure and ground state.", "r²SCAN+U+rVV10 can choose the wrong magnetic order, or give one to a crystal that really has none.", "A U can give moments to a compound with one d electron that really has none, as it does the metal SrVO₃, and VO₂, whose ions really pair."], "caution": "The crystal's structure or ground state is in some doubt; see the notes after the results.", "structure": {"cell": {"a": 7.585, "b": 7.787, "c": 5.902}, "sites": [["Mo", "4d", 0.2402, 0.0869, 0.25], ["F", "4c", 0.1498, 0.25, 0], ["F", "4d", 0.0106, 0.02, 0.25], ["F", "4d", 0.4243, 0.235, 0.25], ["F", "8e", 0.3168, 0.5568, 0.5233]], "relaxed_in": "r²SCAN+U+rVV10 (U = 2.7 eV on Mo)", "starting_structure": "a guess, made by putting other elements into another crystal's structure, and relaxing or resizing it with learned potentials"}, "values": {"refractive_index_at_long_wavelengths": 1.66, "electronic_permittivity": 2.74, "refractive_index_at_589_nm": 1.69, "refractive_index_at_589_nm_by_polarisation": {"along a": 1.72, "along b": 1.68, "along c": 1.67}, "birefringence_at_long_wavelengths": 0.052, "birefringence_at_589_nm": 0.052, "abbe_number": null, "onset_of_direct_absorption_at_1_per_μm_eV": 2.92, "onset_above_band_gap_eV": 0.44, "onset_of_direct_absorption_at_10_per_μm_eV": 3.99, "direct_absorption_at_589_nm_per_μm": 0, "efficiency_of_an_ideal_solar_cell_0.5_μm_thick_by_direct_absorption_percent": 2.8}, "ground_state": {"method": "r²SCAN+U+rVV10", "program": "dft", "energy_above_hull_meV_per_atom": 9, "magnetic_order": "antiferromagnetic"}, "notes_on_the_results": {"notes": ["Every transition is moved up by 0.58 eV, which makes the least direct gap 2.49 eV, as in HSE06. That is also its band gap, to within 0.02 eV.", "The transition across r²SCAN+U+rVV10's least direct gap, at a point near k = (0.25, 0, 0.5), is forbidden or nearly so: its Kane energy 2|p|²/m is under 0.01 eV. No transition at that point up to 3.0 eV higher has a mean Kane energy of 1 eV.", "Direct absorption that is under 1 per μm, but can still matter in a thick piece, begins at the least direct gap of 2.49 eV.", "Some polarisation reaches 1 per μm at 2.91 eV, and each has done so by 3.13 eV. But they don't all reach it at once until 5.65 eV. By axis, it is first reached at 2.91 eV along a, 2.92 eV along b and 3.12 eV along c.", "Up to 9 eV, the mean ε₂, smoothed by 0.1 eV, has peaks of 0.16 at 3.1 eV, 0.54 at 4.0 eV and 4.4 at 6.9 eV.", "The mean index rises by 0.0289 from 656 to 486 nm, for an Abbe number of 23.8, which doesn't count, since the crystal absorbs at or near those wavelengths.", "Sunlight (AM1.5G) offers 6.4 mA/cm² above the band gap of 2.48 eV, of which a film 500 nm thick on a mirror, with no reflection at its front, absorbs 1.4. With only the radiative loss of a perfect absorber with that gap, a film's efficiency would be 2.8%.", "The remaining notes are on the crystal's structure and ground state.", "The crystal lies 9 meV per atom above another structure of this formula, one from the Materials Project in space group C2/m.", "The gap in r²SCAN+U+rVV10 may be too narrow, but a U on Mo or W can also open a gap in a crystal that is really a metal."]}, "run_times": {"this_property": ["HSE06 single point with band energies (24 atoms, 36 k-points, bands at 8 k-points, spin-polarised): 80 s on 16 vCPUs (AMD EPYC).", "r²SCAN+U+rVV10 single point with independent-particle optics (24 atoms, 120 k-points, 60-point k-mesh for the optics, 192 bands, k·p interpolation between the k-points, spin-polarised): 67 s on 16 vCPUs (AMD EPYC).", "r²SCAN+U+rVV10 single point with independent-particle optics (24 atoms, 120 k-points, 1 k-point for the optics, 55 empty bands, spin-polarised): 77 s on 16 vCPUs (AMD EPYC).", "Together these used 60 vCPU-minutes."]}}